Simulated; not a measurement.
{"formula": "Zr2CoH5", "space_group": "P4/ncc", "property": "surface energy and work function", "of": {"face": "(0 0 1)", "termination": "CoH (out of CoH2), with 4 H at 0.36 Å beneath it as cut"}, "method": {"name": "r²SCAN on a slab", "program": "dft", "known_error": "In our r²SCAN tests on four faces of Fe and Ni, work functions were 0.25 to 1.0 eV too low, and Fe's mean surface energy matched measurement; other magnets' are untested."}, "notes": ["The slab was started in the crystal's magnetic order, and no other was tried at the face.", "The surface stress is rough: in our test on one face of a metal, it went from 0.8 to 1.9 N/m with the mesh and the thickness.", "The moments are sizes, for each element's outermost atoms, however deep those lie. Each is within a sphere whose radius is about 0.4 of its atom's shortest bond, so a change in that bond at the face changes the value by that alone.", "The cut shares one plane's atoms unevenly between the two sides, and a face that ends in a whole plane can have very different values.", "The slab is bare and stoichiometric. A learned potential (PET-OMat) chose its cut and starting positions, from which r²SCAN relaxed it. A reconstruction may have been missed, and no other thickness was tried.", "The remaining notes are on the crystal's structure and ground state.", "r²SCAN can give a metal moments that are too large, or that the real one lacks, and can choose the wrong order."], "structure": {"origin_choice": 2, "cell": {"a": 6.859, "c": 5.701}, "sites": [["Zr", "8f", 0.0885, 0.9115, 0.25], ["Co", "4c", 0.25, 0.25, 0.014], ["H", "4b", 0.75, 0.25, 0], ["H", "16g", 0.0347, 0.1641, 0.0699]], "relaxed_in": "r²SCAN", "starting_structure": "a measured one, of the deuterated compound, from the Crystallography Open Database", "slab": {"atoms": 64, "thickness_A": 11.4, "surface_cell": {"a": 6.86, "b": 6.86, "gamma": 90.0}}}, "values": {"surface_energy_J_per_m2": 1.46, "work_function_eV": 3.79, "tensile_surface_stress_averaged_over_directions_N_per_m": 0.3, "outer_atoms_move_out_from_slab_middle_A": {"Co": -0.24, "H": -0.42}, "moment_within_spheres_of_topmost_atoms_μB": {"Co": 1.32}, "their_moment_within_spheres_in_the_crystal_μB": {"Co": 1.06}}, "ground_state": {"method": "r²SCAN", "program": "dft", "energy_above_hull_meV_per_atom": 43, "magnetic_order": "ferromagnetic"}, "notes_on_the_results": {"notes": ["The cut breaks 25.5 Zr–H (2.08 to 2.12 Å), 25.5 Zr–Zr (3.33 to 3.61 Å) and 17.0 Zr–Co (2.98 Å) bonds per nm², besides 8.5 H–H (2.08 Å) contacts, for the two new faces together.", "Another cut of this face gives 2.0 J/m², as the mean of its two sides."]}, "run_times": {"this_property": ["The learned potential PET-OMat, first guess at the structure, which DFT may not use (32 atoms): 8 s on 4 vCPUs (Intel Xeon).", "The learned potential PET-OMat, screening and relaxations of candidate slabs, 4 runs: from 78 s (at most 96 atoms, 1 face) to 9.8 min (at most 200 atoms, 9 faces) on 16 vCPUs, summing to 16 min.", "r²SCAN relaxation in a fixed cell, 5 runs (spin-polarised, cell with vacuum): from 63 s (64 atoms, 36 k-points, 5 steps) to 9.5 min (128 atoms, 20 k-points, 15 steps) on 16 vCPUs, summing to 19 min.", "r²SCAN single point, 8 runs (spin-polarised): from 74 s (32 atoms, 768 k-points) to 6.0 min (64 atoms, 64 k-points, cell with vacuum) on 16 vCPUs, summing to 27 min.", "Together these used 16 vCPU-hours.", "These runs were for 5 cuts of its faces together."]}}